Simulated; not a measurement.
{"formula": "LuVO4", "space_group": "I4_1/amd", "property": "doping limits", "method": {"name": "r²SCAN supercells of the charged native defects, at one k-point, corrected for their size, and set against HSE06's band edges", "program": "VASP 6.6.1, with our DFT code for the band edges and the permittivity, and pydefect 0.10.1 for the correction", "known_error": "Where two crystals' limits differed by 0.75 eV or more, the one with the lower value had reached the higher measured carrier density in 26 of 26 p-type pairs, mostly against three oxides, and 36 of 47 n-type ones, and in wide gaps the limits can be too hopeful by 0.7 eV or more."}, "notes": ["The limits are from vacancies of Lu, V and O; the vacancy of a whole VO₄ ion; interstitial Lu, V and O; the antisites O on Lu, O on V, Lu on O, V on O, V on Lu and Lu on V. Net charges are in brackets, with any spin. With its electrons paired, each is taken at its usual charges, or, if it has none, at growing charges of both signs, up to one that is too great for it, and beyond 4 only as far as its ions' full charges lead. Unpaired electrons are tried where one of those states has a level for them. A listed state needn't be the defect's stable one anywhere in the gap, and at a high charge may include carriers that the host traps beside it. No molecular ion was calculated as an interstitial. The supercell has 72 atoms, and its images lie 9.9 Å apart. There, at one mean-value k-point, away from Γ, VASP relaxed 99 defect structures with PBEsol, and then, with r²SCAN, each defect's best at each charge that it held. A relaxation stops, often at its first step in the second functional, once it is predicted to gain under 4 meV more in the first or 8 meV in the second, and that gain is counted. One that runs out of steps may have up to 50 meV left. The size correction (after Kumagai and Oba) uses a static permittivity of 9.4 to 16.0 by axis.", "A limit is the Fermi level at which the first of these native defects costs nothing, and says nothing of whether a dopant dissolves or is shallow.", "Aligned by the mean electrostatic potential, HSE06's valence-band top lies 0.68 eV below r²SCAN's, and its conduction-band bottom 0.51 eV above r²SCAN's, whose gap is 3.28 eV with the supercell's settings. HSE06 can make a gap this wide too narrow, and both limits too hopeful. In our tests the limits were up to 0.7 eV too hopeful in main-group oxides and nitrides, and the gaps fell shortest in salts, while those of titanates and a tantalate were about right. The chemical potentials are bounded by the crystal's competing phases, calculated in our DFT code with r²SCAN at 0 K, and by O₂ at 1000 K and 1 bar, with free energies from CODATA and the NIST-JANAF tables. Any lower form of its own formula is ignored.", "The remaining notes are on the crystal's structure and ground state.", "In our tests on thirteen oxides of pentavalent V, the gap in r²SCAN was from 13% narrower than the measured one to 30% wider, and more often wider."], "caution": "Some of these results are doubtful; see the notes after them.", "values": {"host_band_gap_eV": 4.48, "p_type_limit_above_valence_band_eV": 1.18, "n_type_limit_below_conduction_band_eV": -0.82, "growth_for_these_limits": "the best for each doping", "are_only_lower_bounds": true}, "structure": {"origin_choice": 2, "cell": {"a": 7.016, "c": 6.215}, "sites": [["Lu", "4a", 0, 0.75, 0.125], ["V", "4b", 0, 0.25, 0.375], ["O", "16h", 0, 0.0631, 0.1996]], "relaxed_in": "r²SCAN", "starting_structure": "a measured one from the Crystallography Open Database"}, "ground_state": {"method": "r²SCAN", "program": "our DFT code", "energy_above_hull_meV_per_atom": 0, "magnetic_order": "none"}, "notes_on_the_results": {"notes": ["p-type limit: 1.18 eV, counted from the valence-band top into the gap. With the Fermi level there, the O vacancy (2+) and the VO₄ vacancy (3+) cost nothing. This is in the growth that favours p-type doping most, with chemical potentials, counted from the elements at 0 K, of −8.54 eV for Lu, −6.55 eV for V and −1.10 eV for O, in equilibrium with O₂ gas at 1000 K and 1 bar.", "In that growth, with the Fermi level at the valence-band top, the formation energies, in the order in which the donors would pin it, are −2.35 eV for the O vacancy (2+), −3.53 eV for the VO₄ vacancy (3+), −3.31 eV for interstitial V (4+, spin 1/2), −3.44 eV for Lu on O (5+), −1.78 eV for interstitial Lu (3+), −3.42 eV for V on O (6+, spin 1/2), −3.16 eV for V on O (7+), −1.75 eV for Lu on O (4+, spin 1/2), −1.93 eV for V on O (5+, spin 1), −0.74 eV for V on Lu (2+), −0.59 eV for V on O (4+, spin 1/2), 0.88 eV for interstitial Lu (2+, spin 1/2), 1.76 eV for V on O (3+, spin 1), 2.11 eV for Lu on O (3+), 0.76 eV for V on Lu (+, spin 1/2), 0.90 eV for the O vacancy (+, spin 1/2), 5.94 eV for O on V (3+, spin 1), 4.02 eV for V on O (2+, spin 3/2), 4.91 eV for Lu on O (2+, spin 1/2), 6.36 eV for O on V (2+, spin 1/2), 7.33 eV for O on V (+), 7.41 eV for V on O (+, spin 1), 7.90 eV for O on Lu (+, spin 1) and 8.43 eV for Lu on O (+, spin 1). The energy of interstitial V (5+) isn't given, since its structure may not be the lowest. Where a defect costs more at a greater charge, by these energies it never takes that charge with the Fermi level in the gap. Around the O vacancy (2+), one V atom nearby moves 1.0 Å away from the site, and then has 4 O at 1.67 to 1.90 Å.", "n-type limit: −0.82 eV, counted from the conduction-band bottom into the gap, and so inside the band. Only with the Fermi level there would the Lu vacancy (3−) cost nothing. This is in the growth that favours n-type doping most, with chemical potentials, counted from the elements at 0 K, of −4.94 eV for Lu, −1.99 eV for V and −3.14 eV for O, in equilibrium with solid Lu₂O₃ from the Materials Project and solid LuVO₃ from the Materials Project.", "In that growth, with the Fermi level at the conduction-band bottom, the formation energies, in the order in which the acceptors would pin it, are 2.46 eV for the Lu vacancy (3−), 2.03 eV for interstitial O (2−), 2.62 eV for Lu on V (2−), 7.62 eV for the V vacancy (5−), 8.09 eV for the V vacancy (4−, spin 1/2), 10.95 eV for O on V (5−), 6.69 eV for O on Lu (3−), 5.18 eV for the Lu vacancy (2−, spin 1/2), 11.25 eV for O on V (4−, spin 1/2), 3.45 eV for interstitial O (−, spin 1/2), 11.34 eV for O on V (3−), 8.40 eV for O on Lu (2−, spin 1/2), 5.11 eV for Lu on V (−, spin 1/2), 12.10 eV for O on V (2−, spin 1/2), 11.34 eV for O on Lu (−) and 14.06 eV for O on V (−). Around the Lu vacancy (3−), its 8 nearest O (at first 2.24 to 2.41 Å away) move about 0.15 Å outwards.", "At a charge of +2 the O vacancy was also relaxed from structures in which the atom that had lost its O was bonded to another anion nearby. That led to the lowest form that is counted, and in it every V again has at least as many anions bonded to it as in the perfect crystal. The lowest at +1 was relaxed from that form. A lower form isn't ruled out. For every defect but the O vacancy at +1 and +2, the size correction isn't moved to follow the host's atoms that leave their sites. So a defect around which they have done that may have too low an energy, by tenths of an eV or, at high charges, by over 1 eV.", "O on Lu (3+), O on Lu (2+) and O on V (4+) are left out, since each doesn't hold that charge here, and takes electrons from the valence band or from distant atoms. O on Lu (5−), O on Lu (4−), O on V (7−), O on V (6−), Lu on O (−) and V on O (−) are left out, since each doesn't hold that charge here, and gives electrons to the conduction band or to distant atoms. Whether a defect holds a charge was tested only in PBEsol or r²SCAN, so a state that is left out might be held with the Fermi level between r²SCAN's band edge and HSE06's. The n-type limit lies beyond r²SCAN's own band edge, so such a state could pin the Fermi level sooner. Far inside a band, a charge state that wasn't calculated can form first. So may one that the defect doesn't hold at the band's edge. Such a limit can therefore be too hopeful, by up to about 1 eV.", "A self-trapped electron in the perfect crystal, which isn't counted here, costs nothing with the Fermi level 0.24 eV below the conduction-band bottom, so by this method it pins the Fermi level there first."]}, "run_times": {"this_property": ["Our DFT code, r²SCAN single point (12 atoms, 4×4×4 k-mesh): 7 s on 4 vCPUs (AMD EPYC).", "Our DFT code, HSE06 single point (12 atoms, 32 k-points): 12 s on 16 vCPUs (AMD EPYC).", "Our DFT code, r²SCAN single point with band energies (12 atoms, 5×5×5 k-mesh, bands at 4 k-points): 6 s on 4 vCPUs (AMD EPYC).", "Our DFT code, r²SCAN DFPT Γ-point phonons, permittivity and Born charges with their ground state (12 atoms, 4×4×4 k-mesh, further k-points of its own for the field's response): 11 s on 16 vCPUs (AMD EPYC).", "pydefect, finite-size charge corrections, 154 runs: 2 to 4 s each on 4 vCPUs, summing to 6.6 min.", "Its runs, timed or not, include those on the perfect crystal, and any on an element, but not those behind its hull of competing phases."]}}